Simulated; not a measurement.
{"property": "binding of a point defect to a dislocation", "host": "AlSb", "host_structure": "zinc-blende", "dislocation": "30° Shockley partial", "burgers_vector": "1/6⟨112⟩, 2.52 Å long", "line": "⟨110⟩", "glide_plane": "{111}", "core": "Al core", "form": "glide set, with its core atoms paired along the line", "defect": "Ge in place of Al", "series": ["Substitutes for Al, and its vacancy, at the 30° Shockley partial (Al core) in AlSb, by defect", "Ge in place of Al at the dislocations of AlSb, by dislocation"], "definition": "The defect's energy in the perfect crystal less that at its best place found at the core, each over the same cell without it, so that a positive value means attraction. The defect is defined by the atoms added and removed, and may take any shape. The main value has the Fermi level at the middle of each method's own gap, and on each side the charge that HSE06 makes stable there, among those found. The cores' own bands keep their filling.", "cell": "A periodic cell of 576 atoms, 17.5 Å long along the line, has two straight dislocations of opposite sign, joined by a ribbon of intrinsic stacking fault. Each lies 21 Å from the nearest other, and the cell was strained to cancel its mean stress, except along the line. The two cores are chemically unlike, and can carry opposite charges, which shifts each one's electrostatic potential. One dislocation takes the defect.", "method": "Plane-wave PAW DFT in our DFT code, at 0 K, with no vibrations or spin–orbit coupling. Every run has a cutoff of 330 eV (the middle of its fade, and below the program's default for many elements), with our DFT code's larger frozen core for Sb, and Gaussian smearing of 0.01 eV. r²SCAN relaxed the structures, at its own lattice. The values in HSE06 and a dielectric-dependent r²SCAN hybrid (9.7% exact exchange, which is 1/ε∞ in r²SCAN) are single points on those. Each supercell's energy follows our DFT code's search for lower electronic states, magnetic ones included. The reference is a perfect supercell of 576 atoms with the same length along the line. Forces are under 0.02 eV/Å, at the k-point (¼, ¼, ¼). Charged cells have Kumagai and Oba's correction, with r²SCAN's static permittivity (a mean of 11.6), and the two cells are aligned by the potential at the atoms farthest from the cores. A charge counts only where our own test finds its carriers bound to the defect, and not spread through the cell or along a core. A carrier that only a hybrid's own relaxation would trap is missed.", "search": "At the core the learned potential PET-MAD made 62 relaxations, from unlike sites and from random leaps. At each charge of the main search another learned potential relaxed 42 starts. DFT relaxed 21 structures: the lowest of those and some sites picked for their strain or bonding, and at other charges its own lowest and some with a bond opened, and some for their likeness to the crystal's best. The perfect crystal was searched likewise, with 8 in DFT.", "known_errors": "This kind of calculation missed its small check against measurements. In Si, r²SCAN binds neutral O 44% and neutral B 90% more strongly than measured, and neutral Au 53% more weakly, though measurements average over sites. A weaker check of sites, mostly against images of nitride alloys, passed with 9 of 10: in eight cases in GaN, AlN and diamond (four from one experiment) r²SCAN puts the solute on the observed side of the core, as its size alone would, and in GaN it picks the dislocation that gathers more Al, but not the one that gathers more Mg. Binding energies in other hosts, and the charge levels, are unchecked. In 15 repeats, a cell with 1.8 times the atoms changed r²SCAN's binding by 0.025 eV (3%) on average, and by up to 0.08 eV (20%) for a charged dopant in GaAs. In 5, a longer line changed it by 0.016 eV (1%) on average. In 29 random cases, two searches from different seeds, one twice as wide and neither with exchanges of atoms, gave main values within 0.05 eV in 25. For a vacancy and an interstitial in SiC they differed by 0.6 and 0.7 eV (19 and 66%). In 6 cases the energy at some charge differed by over 0.1 eV, so the other charges and the levels are less sure. On 67 bindings in 14 semiconductors, r²SCAN in VASP differed by 0.024 eV (2%) on average, and at most by 0.18 eV (43%), for Cu in InP. That leaves out five in which VASP ended in another spin state, and those in which it gave no value. In 58 tests of r²SCAN, PBEsol and RPBE on small cells, these settings gave forces within 0.5% of those at 600 eV with the default cores.", "doubts": ["A charged defect's binding here includes the electrostatic potential of a charged line, which depends on the distance to the other core, and in a real crystal on its screening."], "charge": {"at_the_core": 1, "in_the_perfect_crystal": 1}, "binding_energy_eV": {"r²SCAN": 0.92, "HSE06": 0.9, "dielectric-dependent r²SCAN hybrid": 0.95}, "agreement": "All find attraction. They span 0.05 eV, or 5% of their mean size.", "by_charge": {"+2": {"r²SCAN at the core": "leaves holes in a band", "r²SCAN in the perfect crystal": "not calculated"}, "+1": {"r²SCAN at the core": "1 Al + 3 Sb at 2.62–2.72 Å, 0.0 μB", "r²SCAN in the perfect crystal": "4 Sb at 2.68 Å, 0.0 μB", "binding_eV": {"r²SCAN": 0.92, "HSE06": 0.9}}, "0": {"r²SCAN at the core": "4 Sb at 2.69–2.91 Å, 1.0 μB, but not stable while the clean core is neutral, so the core itself may hold these carriers", "r²SCAN in the perfect crystal": "4 Sb at 2.74 Å, 1.0 μB"}, "−1": {"r²SCAN at the core": "4 Sb at 2.73–2.99 Å, 0.0 μB, but not stable while the clean core is neutral, so the core itself may hold these carriers", "r²SCAN in the perfect crystal": "4 Sb at 2.79–2.80 Å, 0.0 μB"}, "−3": {"r²SCAN at the core": "changes the other dislocation's bonds, probably by passing carriers to it", "r²SCAN in the perfect crystal": "leaves electrons in a band"}}, "charge_levels": {"about": "Transitions between the charges that count, in eV above the perfect crystal's valence edge, so with no shallow, hydrogen-like ones. HSE06 has only the charges that r²SCAN makes stable, or nearly so, in or near its gap, at the core or in the crystal. The core's are given only within the window in which the clean core stays neutral, as judged by the clean array's bands and by opening a bond to trap two carriers.", "r²SCAN": {"crystal's_gap": 1.52, "in_the_perfect_crystal": {"+1/0": 0.94, "0/−1": 1.29}, "window": [0.14, 1.0], "at_the_core": "none found", "binding_eV_with_the_Fermi_level_at_the_window's_ends": [0.92, 0.87]}, "HSE06": {"crystal's_gap": 1.79, "in_the_perfect_crystal": {"+1/0": 1.18, "0/−1": 1.5}, "window": [0.28, 1.35], "at_the_core": "none found", "binding_eV_with_the_Fermi_level_at_the_window's_ends": [0.9, 0.73]}}, "by_place": {"about": "r²SCAN's binding at each unlike place that it relaxed, with the charge +1 there and in the perfect crystal.", "columns": ["x from the core's middle (Å)", "y", "the clean site's volume (% over the crystal's)", "nearest atoms", "binding (eV)"], "rows": [[0.1, 0.6, -3.7, "1 Al + 3 Sb at 2.62–2.72 Å", 0.92], [0.1, 0.6, -2.9, "1 Al + 3 Sb at 2.62–2.72 Å", 0.92], [-1.1, 4.0, -4.9, "4 Sb at 2.64–2.68 Å", 0.37], [-1.9, -3.2, 3.1, "4 Sb at 2.66–2.79 Å", 0.08], [2.0, -3.2, 4.5, "4 Sb at 2.70–2.75 Å", 0.03], [-10.7, -10.4, 0.1, "4 Sb at 2.68–2.69 Å", 0.02, "between the dislocations"]]}, "structures_in_r²SCAN": {"about": "Of the main states. Atoms are given in Å from the guest, with z along the line, and at the core y normal to {111}. The crystal's nearest neighbours are 2.68 Å apart. A Löwdin charge depends on its basis, and suits only a comparison of the two places.", "clean_core": {"period_ang": 8.74, "in_8.74_ang_of_line": {"rings_of_3_4_5_or_7_atoms": {"5": 3}, "atoms_without_their_four_usual_neighbours": {"Al bonded to 1 Al and 3 Sb": 2}}, "shortest_and_longest_bonds_ang": {"Al–Sb": [2.63, 2.77], "Al–Al": [2.62, 2.62]}, "least_and_greatest_bond_angle_deg": [86, 129]}, "at_the_core": {"ang_from_the_core's_middle": 0.6, "side": "the extra half-plane's (compressed)", "clean_site's_Voronoi_volume_percent_over_the_crystal's": -3.7, "clean_site's_neighbours": {"Al": 1, "Sb": 3}, "electron's_potential_energy_at_the_clean_site_over_the_far_atoms'_eV": 0.76, "nearest_atoms": "1 Al + 3 Sb at 2.62–2.72 Å", "ang_off_its_site": 0.08, "host_atoms_that_moved_over_0.3_bonds": 0, "Lowdin_charge_e": -0.11, "moment_added_to_the_cell_muB": 0.0, "charge_correction_eV": 0.06, "atoms": ["Ge 0.00 0.00 0.00", "Al -0.06 -0.01 -2.62", "Sb 2.30 -1.18 0.55", "Sb 0.03 2.50 0.94", "Sb -2.13 -1.12 1.25", "Al -3.61 -0.30 -0.86", "Al -1.25 3.46 -1.17", "Al 3.58 -0.32 -1.65", "Sb -2.36 -1.20 -3.03", "Sb -0.01 2.54 -3.33", "Al 2.55 3.34 0.79", "Al 1.96 -3.84 0.09", "Al 3.44 -0.23 2.83", "Sb 2.11 -1.15 -3.77", "Sb -3.68 2.39 -0.99", "Al -1.93 -3.79 1.73", "Sb 3.74 2.38 -1.42", "Sb -0.61 -4.66 -0.39", "Al -1.23 3.29 3.20"]}, "in_the_perfect_crystal": {"nearest_atoms": "4 Sb at 2.68 Å", "ang_off_its_site": 0.0, "host_atoms_that_moved_over_0.3_bonds": 0, "Lowdin_charge_e": -0.04, "moment_added_to_the_cell_muB": 0.0, "charge_correction_eV": 0.06, "atoms": ["Ge 0.00 0.00 0.00", "Sb -2.53 -0.89 0.00", "Sb 0.00 2.68 0.00", "Sb 1.26 -0.89 2.19", "Sb 1.26 -0.89 -2.19", "Al -1.28 3.56 -2.21", "Al -1.28 3.56 2.21", "Al 3.81 0.02 2.17", "Al 3.81 0.02 -2.17", "Al -3.78 0.02 -2.21", "Al 1.25 -3.60 2.17", "Al -3.78 0.02 2.21", "Al -2.50 -3.60 0.00", "Al 1.25 -3.60 -2.17", "Al 2.56 3.56 0.00", "Al -0.03 0.02 4.38", "Al -0.03 0.02 -4.38"]}}, "run_times": ["r²SCAN relaxation of the host alone in the dipole's cell, with a search for lower electronic states, in our DFT code (576 atoms): 37 s on one H100.", "a search of a defect's sites and shapes, with the learned potential PET-MAD, 2 runs (576 atoms): 180 to 191 s each on 16 vCPUs (AMD EPYC).", "r²SCAN relaxation of the defect in the dipole's cell, with a search for lower electronic states, in our DFT code, 21 runs (576 atoms): 34 to 240 s each on one H100.", "relaxations with a learned potential, and not DFT, 9 runs (576 atoms): 3 to 9 s each on one shared H100.", "HSE06 single point of the defect in the dipole's cell, with a search for lower electronic states, in our DFT code, 3 runs (576 atoms): 66 to 72 s each on one H100.", "HSE06 single point of the host alone in the dipole's cell, with a search for lower electronic states, in our DFT code (576 atoms): 66 s on one H100.", "r²SCAN relaxation of carriers that the clean core traps, in the dipole's cell, with a search for lower electronic states, in our DFT code, 2 runs (576 atoms): 34 to 206 s each on one H100.", "HSE06 single point of carriers that the clean core traps, in the dipole's cell, with a search for lower electronic states, in our DFT code (576 atoms): 61 s on one H100.", "dielectric-dependent r²SCAN hybrid single point of the defect in the dipole's cell, with a search for lower electronic states, in our DFT code (576 atoms): 92 s on one H100.", "dielectric-dependent r²SCAN hybrid single point of the host alone in the dipole's cell, with a search for lower electronic states, in our DFT code (576 atoms): 89 s on one H100.", "r²SCAN relaxation of the host alone in the perfect supercell, with a search for lower electronic states, in our DFT code (576 atoms): 31 s on one H100.", "r²SCAN relaxation of the defect in the perfect supercell, with a search for lower electronic states, in our DFT code, 8 runs (576 atoms): 34 to 81 s each on one H100.", "HSE06 single point of the defect in the perfect supercell, with a search for lower electronic states, in our DFT code, 3 runs (576 atoms): 64 to 72 s each on one H100.", "HSE06 single point of the host alone in the perfect supercell, with a search for lower electronic states, in our DFT code (576 atoms): 67 s on one H100.", "dielectric-dependent r²SCAN hybrid single point of the defect in the perfect supercell, with a search for lower electronic states, in our DFT code (576 atoms): 93 s on one H100.", "dielectric-dependent r²SCAN hybrid single point of the host alone in the perfect supercell, with a search for lower electronic states, in our DFT code (576 atoms): 93 s on one H100."]}